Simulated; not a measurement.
{"formula": "BaCuO2", "space_group": "Cmcm", "property": "Bader charges", "method": {"name": "r²SCAN, with Bader's analysis of the density", "program": "our DFT code", "known_error": "In our tests on over 100 crystals, our DFT code's and VASP's mean charges of an element differed by 0.01 e in the median, and by about 0.3 e at most, in perchlorates, where our DFT code's match a calculation with all the electrons."}, "notes": ["A Bader charge is not an oxidation state: in a salt it's usually smaller, and in an alloy it also counts how the atoms share the space.", "Our own script averages the atoms' charges, and gives any maximum of the density on a bond between two like atoms of a non-metal or metalloid to those atoms.", "The remaining notes are on the crystal's structure and ground state.", "r²SCAN can choose the wrong magnetic order, or give one to a crystal that really has none."], "caution": "The crystal's structure or ground state is in some doubt; see the notes after the results.", "structure": {"cell": {"a": 5.884, "b": 9.268, "c": 4.752}, "sites": [["Ba", "4c", 0, 0.3487, 0.25], ["Cu", "4a", 0, 0, 0], ["O", "8g", 0.2247, 0.0891, 0.25]], "relaxed_in": "r²SCAN", "starting_structure": "a calculated one from the Alexandria database"}, "values": {"mean_charges_e": {"Ba": 1.57, "Cu": 0.92, "O": -1.25}, "mean_basin_volumes_Å3": {"Ba": 24.1, "Cu": 12.3, "O": 14.2}}, "ground_state": {"method": "r²SCAN", "program": "our DFT code", "energy_above_hull_meV_per_atom": 21, "magnetic_order": "antiferromagnetic"}, "notes_on_the_results": {"notes": ["The remaining notes are on the crystal's structure and ground state.", "The crystal lies 21 meV per atom above another structure of this formula, one from the Materials Project in space group Cmcm too but with its atoms arranged differently.", "Without a U, the gap in r²SCAN of a compound with moments on an open d shell can be several times too narrow."]}, "run_times": {"this_property": ["Our DFT code, r²SCAN single point with Bader charges (16 atoms, 168 k-points, spin-polarised): 35 s on 16 vCPUs (AMD EPYC)."]}}